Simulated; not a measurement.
{"formula": "Nb2AlC", "space_group": "P6_3/mmc", "property": "relaxed structure and ground state", "method": {"name": "r²SCAN+D3", "program": "dft", "in_general": "The crystal is relaxed with density functional theory in a plane-wave PAW code, using r²SCAN+D3, with spin. That is r²SCAN, a meta-GGA functional, with the D3(BJ) correction for dispersion forces. DFT starts from a learned potential's guess (PET-MAD or PET-OMat) where that lies near the starting structure, and from the starting structure too where the guess goes far. A few collinear magnetic orders are tried wherever a moment survives, and the relaxation keeps the starting symmetry unless such an order lowers it. All this is at 0 K, for perfectly ordered crystals, without zero-point energy, spin–orbit coupling or a Hubbard U. D3 adds an attraction between pairs of atoms, whose strength goes by their elements and their numbers of neighbours. It is used with Becke–Johnson damping and without its three-body term. D4 has one, but its pair terms differ too, since they depend on charges and have other fitted numbers. In the binding between layers, chains or molecules, that difference outweighed the triples in about half of 38 crystals that we compared. For some elements the pairs' strength can change abruptly with the number of neighbours, which put steps of up to 75 meV per atom in the energies of their measured crystals as we scaled the cells. Such steps turned up with Cr, Mn, Fe, Co, Ni, Ge, Mo, Tc, Ru, Pd, In, Sn, W, Re, Tl and Pb, though seldom with some of them."}, "structure": {"cell": {"a": 3.089, "c": 13.893}, "sites": [["Nb", "4f", "1/3", "2/3", 0.5898], ["Al", "2c", "1/3", "2/3", 0.25], ["C", "2a", 0, 0, 0]], "relaxed_in": "r²SCAN+D3", "starting_structure": "a calculated one from the Materials Project", "before_relaxation": {"space_group": "P6_3/mmc", "cell": {"a": 3.123, "c": 13.938}, "sites": [["Nb", "4f", "1/3", "2/3", 0.5897], ["Al", "2c", "1/3", "2/3", 0.25], ["C", "2a", 0, 0, 0]]}}, "values": {"volume_Å3_per_atom": 14.36, "density_g_per_cm3": 6.5, "formation_energy_eV_per_atom": -0.593, "band_gap_eV": 0.0, "magnetic_order": "none"}, "notes_on_the_results": {"notes": ["Relaxed Nb₂AlC: space group P6_3/mmc, 8 atoms in the primitive cell, 14.36 Å³ per atom, 6.50 g/cm³", "Neighbours: Nb has 3 C at 2.18 Å, 3 Al at 2.85 Å and 9 Nb (3 at 3.07 and 6 at 3.09 Å). Al has 6 Nb at 2.85 Å and 6 Al at 3.09 Å [anticuboctahedron]. C has 6 Nb at 2.18 Å [CNb₆ octahedron].", "Formation energy: −0.593 eV per atom, from bcc Nb (space group Im-3m), fcc Al (space group Fm-3m) and graphite (space group P6_3/mmc).", "Magnetism: no moments. No lower state came from starting with parallel spins.", "Band gap (r²SCAN+D3): none, so it is a metal. The density of states at the Fermi level, averaged over about 0.1 eV, is 0.38 per eV per atom."]}, "run_times": {"this_calculation": ["r²SCAN+D3 single point, 5 runs (8 atoms): from 7 s (432 k-points, light settings) to 12 s (1,024 k-points) on 4 vCPUs (Intel Xeon), summing to 47 s.", "r²SCAN+D3 relaxation (8 atoms, 432 k-points, 5 steps): 26 s on 4 vCPUs (Intel Xeon).", "r²SCAN+D3 single point with band energies (8 atoms, 507 k-points, bands at 164 k-points): 37 s on 4 vCPUs (Intel Xeon).", "s-dftd3, D3 dispersion energies at several volumes (8 atoms): 1 s on 4 vCPUs (AMD EPYC).", "Together these used 7.4 vCPU-minutes."]}}